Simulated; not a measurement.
{"formula": "Sc2Pt", "space_group": "Pnma", "property": "electron–phonon coupling and superconductivity", "method": {"name": "Harmonic phonons and their coupling to the electrons by linear response in r²SCAN, without spin–orbit coupling, and then the isotropic Eliashberg equations, with an assumed μ* of 0.13, the conventional value (arXiv:cond-mat/9604124), which we take at the phonons' root mean square energy", "program": "dft", "known_error": "In our tests on 39 superconductors it gave 0.3 to 5.5 times the measured transition temperature, and typically 1.3 times, on 20 its λ was typically 1.5 times the value inferred from experiment, and a few metals that hardly superconduct, or don't, got transitions of up to 12 K."}, "notes": ["The mesh of phonons stands for a supercell 12 Å wide. The electrons' smearing of 0.4 eV, with which the phonons were calculated, can hide a weak charge-density wave. For the sums over the Fermi surface, the phonons and their coupling were interpolated onto a much denser mesh.", "With an eighth of the points on the mesh for the Fermi surface, λ comes out within 1%, and the transition within 0.1 K. The full mesh's density of states is within 3% of the converged one. The phonons' own mesh wasn't refined. At q = (0, 0, 0.5), q = (0, 0.5, 0.5), q = (0.5, 0, 0.5) and q = (0.5, 0.5, 0.5) in the reciprocal axes of the cell that is given, where a distortion would double the primitive cell, the phonons are merely interpolated, so an instability there could be missed.", "Spin fluctuations are left out, and if they are strong here they would lower the transition, or remove it. Spin–orbit coupling is left out, which may matter with Pt.", "Our own script gets the gap at 0 K, which is Δ and not 2Δ, from the isotropic transition by Mitrović's fit, the coherence length from that gap, and the penetration depth from λ and the plasma energy, as means over directions for a crystal without defects."], "caution": "Some of these results are doubtful; see the notes after them.", "values": {"electron_phonon_coupling_lambda": 0.47, "lambda_by_the_element_that_moves": {"Sc": 0.24, "Pt": 0.23}, "three_lowest_branches_share_of_lambda_percent": 22, "most_strongly_coupled_share_of_the_zone_that_gives_half_of_lambda_percent": 45, "superconducting_temperature_K": 0.61, "superconducting_temperature_at_other_mu_star_K": {"0.10": 1.1, "0.16": 0.28}, "superconducting_temperature_anisotropic_K": 0.65, "superconducting_temperature_by_mcmillans_formula_K": 0.76, "superconducting_temperature_by_allen_and_dynes_formula_K": 0.77, "superconducting_gap_meV": 0.093, "london_penetration_depth_nm": 110, "coherence_length_nm": 290, "sommerfeld_coefficient_with_phonon_enhancement_mJ_per_K2_per_mol_of_formula_units": 11, "states_of_both_spins_at_fermi_level_per_eV_per_atom": 1.01, "plasma_energy_eV": 2.2, "root_mean_square_fermi_speed_1e6_m_per_s": 0.19, "coupling_weighted_logarithmic_mean_phonon_energy_meV": 12, "coupling_weighted_root_mean_square_phonon_energy_meV": 17, "lambda_times_mean_square_phonon_energy_meV2": 140, "phonon_energy_below_which_half_of_lambda_lies_meV": 12, "highest_phonon_energy_meV": 33}, "structure": {"cell": {"a": 6.608, "b": 4.494, "c": 8.22}, "sites": [["Sc", "4c", 0.0123, 0.25, 0.1725], ["Sc", "4c", 0.1475, 0.25, 0.5776], ["Pt", "4c", 0.2413, 0.25, 0.9032]], "relaxed_in": "r²SCAN", "starting_structure": "a measured one from the Crystallography Open Database"}, "ground_state": {"method": "r²SCAN", "program": "dft", "energy_above_hull_meV_per_atom": 0, "magnetic_order": "none"}, "notes_on_the_results": {"notes": ["The anisotropic transition temperature is from equations that let the gap vary over the Fermi surface, and follow the density of states away from the Fermi level. At a quarter of that temperature, the middle 90% of the states at the Fermi level have gaps of 0.088 to 0.111 meV, a spread of 23% of their mean. With a transition under 1 K, that spread is unsure, and isn't among the values.", "The remaining notes are on the crystal's structure and ground state.", "Learned potentials relaxed some other structures of this formula and put them higher, and DFT didn't calculate them, so one may still be lower."]}, "run_times": {"this_property": ["r²SCAN single point, 2 runs (12 atoms): 13 s (54 k-points) and 20 s (360 k-points) on 4 vCPUs (Intel Xeon 6975P-C).", "r²SCAN relaxation (12 atoms, 144 k-points, 4 steps): 12 s on 16 vCPUs (Intel Xeon).", "r²SCAN DFPT electron–phonon coupling with its ground state, Boltzmann resistivity and Eliashberg equations (12 atoms, 216 k-points, 8-point q-mesh, 4,096-point fine k- and q-mesh): 1.9 h on 60 vCPUs (Intel Xeon).", "Together these used 114 vCPU-hours."]}}